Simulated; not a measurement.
{"formula": "Cr2O3", "space_group": "R-3c", "property": "the paramagnet's gap, local moment and mass enhancement, from its frontier d bands alone", "method": {"name": "DMFT on the frontier bands, starting from the crystal as relaxed in r²SCAN+U (U = 1 eV on Cr)", "program": "w2dynamics 1.1.5; Quantum ESPRESSO 7.5; our DFT code; TRIQS 4.0.2", "settings": {"bands": "r2scan", "kelvin": 600}, "run_in": "r²SCAN+DMFT on the frontier bands at 600 K", "by_quantity": ["band gap: r²SCAN+DMFT on the frontier bands at 600 K, paramagnetic"], "in_general": "Dynamical mean-field theory, by quantum Monte Carlo without magnetic order, on only the r²SCAN d bands at the Fermi level, which must stand apart. U and J come from the constrained RPA, raised by 15% (PBEsol's by 30%) where only some d orbitals count. Only density–density terms are kept. Correlations between atoms, spin–orbit coupling and other bands, which may narrow a gap, are left out. Quantum ESPRESSO gives the bands, our DFT code U and J, w2dynamics the impurity's solution, and TRIQS the lattice sums. Our own scripts choose the bands, run the loop, fit the self-energy, and derive gaps, masses and γ.", "caveats": ["Whether and by how much the calculated U and J are raised was chosen here to suit measured gaps and heat capacities, perhaps including this crystal's."]}, "structure": {"cell": {"a": 4.966, "c": 13.635}, "sites": [["Cr", "12c", 0, 0, 0.1525], ["O", "18e", 0.3057, 0, 0.25]], "relaxed_in": "r²SCAN+U (U = 1 eV on Cr)", "starting_structure": "a measured one from the Crystallography Open Database"}, "values": {"paramagnet's_state_by_DMFT_on_the_frontier_bands_(insulator_semimetal_bad_metal_damped_metal_or_Fermi_liquid)": "insulator", "paramagnet's_gap_by_DMFT_on_the_frontier_bands_in_eV": 3.3, "gap_clear_of_the_other_bands_in_DMFT_on_the_frontier_bands": true, "mass_enhancement_by_DMFT_on_the_frontier_bands": null, "electronic_heat_capacity_coefficient_γ_by_DMFT_on_the_frontier_bands_per_formula_unit_in_mJ/(mol_K²)": null, "paramagnet's_lasting_local_moment_along_one_axis_by_DMFT_on_the_frontier_bands_in_μB": 3.0, "instantaneous_local_moment_along_one_axis_by_DMFT_on_the_frontier_bands_in_μB": 2.97}, "notes_on_the_results": {"notes": ["DMFT of the paramagnet at 600 K, by w2dynamics and TRIQS on Cr's t₂g bands alone, which in Quantum ESPRESSO's r²SCAN (with PBEsol's pseudopotentials, remade without their model core charges) without spin are 2.28 eV wide and hold 3 electrons in three orbitals on each Cr. The constrained RPA, by our DFT code, gives 3.2 and 0.48 eV, which are raised by 15% to U = 3.7 and J = 0.55 eV, since it screens too much. That raise was chosen to suit known oxides, and near a Mott transition it decides whether there is a gap.", "The paramagnet is an insulator, with a gap of 3.3 eV, where the bands have none. That counts these bands alone. In r²SCAN the nearest others lie 3.6 eV below the Fermi level and 1.7 eV above it, which is outside the gap if it opens evenly about that level.", "The number of electrons on each Cr fluctuates by ±0.19. Electrons in each orbital, lowest level first (x lies along a, and z at right angles to a and b): t₂g 1.00 × 2; t₂g (dz²) 1.00. The bands have 1.14 and 0.71.", "Its moment is 2.97 μB at any instant, as a root mean square along one axis, and 2.96 μB of that lasts rather than being screened. The states peak at roughly −2.2 and +2.2 eV from the middle of the gap."], "on_the_method": {"caveats": ["The paramagnet is an insulator, with a gap of 3.3 eV, where the bands have none. That counts these bands alone."]}}, "run_times": {"this_calculation": ["Quantum ESPRESSO, r²SCAN ground state and orbital-projected bands (10 atoms): 2.5 min on 16 vCPUs (AMD EPYC)."]}}